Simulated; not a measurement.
{"formula": "BaIn3Al", "space_group": "I4mm", "property": "optical response and colour of a metal", "method": {"name": "r²SCAN", "program": "dft", "known_error": "In our tests on 21 metals, its reflectance near 633 nm missed the measured one by 4 percentage points in the median, but by 19 to 28 in copper, TiN and AuAl₂, and in an earlier test by 38 in VN."}, "notes": ["The spectrum is that of independent particles, without local fields or spin–orbit coupling. The free electrons' damping isn't calculated, but taken as 0.1 eV. The transitions between bands are smeared by 0.1 eV, and their lifetimes, which would smooth peaks and dips, are left out.", "A reflectance is a flat surface's at normal incidence, and the colour is that of its mirror reflection in daylight. They and ε are means over polarisations. The film is free-standing and has that mean ε, and the sunlight is AM1.5G. The sphere is far smaller than the wavelength, and a value for a range is a mean over photon energy.", "The lowest plasmon is taken as the first energy at which ε₁ rises through zero with an ε₂ under 2, or under 5 if that zero is sharp. The strongest peak of energy loss can lie far higher. Over 8 eV ε₁ often grazes zero, so the plasmon can be many eV wide, and another zero could have counted. Its energy hasn't been tested against measurement."], "values": {"unscreened_plasma_energy_of_free_electrons_eV": 3.95, "least_unscreened_plasma_energy_over_polarisations_eV": 2.5, "polarisation_of_plasmon_and_onset": "across c", "lowest_plasmon_eV": 10.8, "interband_onset_eV": null, "reflectance_percent": {"450 nm": 66, "550 nm": 61, "633 nm": 59, "650 nm": 58}, "permittivity_at_633_nm": {"ε1": 0.56, "ε2": 28}, "interband_ε2": {"0.5 eV": 46, "0.75 eV": 28, "1 eV": 20, "1.25 eV": 26, "1.5 eV": 31, "2 eV": 27, "3 eV": 14, "5 eV": 3.9}, "colour_CIELAB": {"L*": 82, "a*": 1, "b*": -4, "C*": 4}, "sunlight_absorbed_by_an_opaque_piece_percent": 38, "daylight_through_a_10_nm_film_percent": 16, "width_of_hyperbolic_range_eV": 0.21, "absorption_of_a_small_sphere_in_water_um2_per_um3": {"400 to 700 nm": 11, "700 to 1350 nm": 4.8}, "mean_interband_ε2_from_800_to_2500_nm": 28}, "structure": {"cell": {"a": 4.915, "c": 11.739}, "sites": [["Ba", "2a", 0, 0, 0], ["In", "2a", 0, 0, 0.3903], ["In", "4b", 0, 0.5, 0.2457], ["Al", "2a", 0, 0, 0.6222]], "relaxed_in": "r²SCAN", "starting_structure": "a calculated one from the Alexandria database"}, "ground_state": {"method": "r²SCAN", "program": "dft", "energy_above_hull_meV_per_atom": 1, "magnetic_order": "none"}, "notes_on_the_results": {"notes": ["The free electrons' plasma energy is 3.95 eV (4.5 across c and 2.5 along c). The plasmon is given for light polarised across c, where the crystal conducts best. That polarisation's ε₁ first rises through zero at 1.27 eV, but with an ε₂ of 21 that is too damped to count as a plasmon. The lowest zero that is sharp, or has little loss, is the plasmon at 10.80 eV.", "Up to 8 eV, the mean ε₂ of the transitions between bands has a local peak of 31 at 1.5 eV. For light polarised across c, the ε₂ of the transitions between bands is already over 1 at 0.3 eV, the lowest energy that is looked at, so no onset is given. A clear window, in which it stays under 1 just above the plasmon, is looked for only where the plasmon lies under 5 eV.", "At 633 nm, by axis, ε is −1.4 + 27i across c and 4.6 + 30i along c.", "The absorption of a small sphere of it in water has no strong, clear peak between 0.5 and 5 eV, but rises to 122 μm² per μm³ by 5 eV. The sphere's plasmon needs ε₁ near −3.5 and a small ε₂.", "From 0.73 eV to 0.94 eV the crystal is hyperbolic: ε₁ is negative for one polarisation and positive for another, and in both larger in size than ε₂. The loss matters least at 0.80 eV, where ε is −41 + 32i across c and 21 + 15i along c. Its lower end is set by the positive ε₁, and just beyond it ε is 17 + 17i along c. Its upper end is set by the negative ε₁, and just beyond it ε is −22 + 22i across c."]}, "run_times": {"this_property": ["r²SCAN single point with independent-particle optics (5 atoms, 512 k-points, 72 bands, k·p interpolation between the k-points): 54 s on 4 vCPUs (AMD EPYC)."]}}